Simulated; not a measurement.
{"formula": "TlSbSiSe4", "space_group": "P2_1/m", "property": "Mössbauer parameters", "of": {"nucleus": "121Sb"}, "method": {"name": "r²SCAN+rVV10", "program": "dft", "known_error": "In our tests its isomer shifts missed 16 measured ones by 0.5 mm/s on average, and its quadrupole couplings missed 83 measured ones of various elements, three of them Sb's, by 10% in the median."}, "notes": ["The parameters are for atoms at rest. Velocities are for the γ ray of 37.13 keV. The coupling is eQVzz, for the ground level's tabulated quadrupole moment Q of −543 mb (Stone, IAEA, INDC(NDS)-0833, 2021).", "The isomer shift is against InSb, from the density at the nucleus by a straight line that is fitted to the measured shifts of 16 sites. In our tests that line put InSb itself at +0.47 mm/s, and not at zero. How well it ranks similar crystals hasn't been tested.", "Spin–orbit coupling is left out, which can move the gradients at and beside Tl and Sb. In our tests it moved some heavy elements' by next to nothing, and Bi's in Bi₂Se₃ by over half.", "Where the asymmetry is near 1, the signs and Vzz's axis say little.", "The remaining notes are on the crystal's structure and ground state.", "The gap in r²SCAN+rVV10 is typically 20 to 30% too narrow, by our tests."], "values": {"sites": {"Sb": {"isomer_shift_mm_per_s": -7.26, "quadrupole_coupling_mm_per_s": 3.95, "Vzz_1e21_V_per_m2": -9.0, "asymmetry": 0.9, "Vzz_axis": "at 34° to its shortest bond (to Se)"}}}, "structure": {"cell": {"a": 6.692, "b": 6.918, "c": 8.846, "beta": 108.93}, "sites": [["Tl", "2e", 0.2484, 0.25, 0.0604], ["Sb", "2e", 0.2359, 0.25, 0.5184], ["Si", "2e", 0.7776, 0.25, 0.6852], ["Se", "2e", 0.577, 0.25, 0.8421], ["Se", "2e", 0.5746, 0.25, 0.4205], ["Se", "4f", -0.0015, 0.0076, 0.2723]], "relaxed_in": "r²SCAN+rVV10", "starting_structure": "a calculated one from the Alexandria database"}, "ground_state": {"method": "r²SCAN+rVV10", "program": "dft", "energy_above_hull_meV_per_atom": 35, "magnetic_order": "none"}, "notes_on_the_results": {"notes": ["By Löwdin's projections, Sb's valence shell holds 1.94 s and 2.37 p electrons, of which the p orbital along the axis of Vzz holds 0.83 electrons, and the two across it 0.77 each on average. These counts move charge from anions to cations, so they compare only between sites with like neighbours, and to about 0.03 electron. In our tests an imbalance of under 0.2 electron followed the gradient poorly. In a few test crystals an s electron was worth about −19 mm/s of shift, and a p electron +1."]}, "run_times": {"this_property": ["r²SCAN+rVV10 single point with electric field gradients (14 atoms, 96 k-points): 15 s on 16 vCPUs (Intel Xeon).", "r²SCAN+rVV10 single point (14 atoms, 96 k-points): 17 s on 16 vCPUs (Intel Xeon).", "Together these used 8.5 vCPU-minutes."]}}